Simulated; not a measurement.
{"formula": "RbAg2Sc3Te6", "space_group": "C2/m", "property": "orbital make-up of the electronic states", "method": {"name": "r²SCAN+rVV10, with Löwdin's projections of the states", "program": "our DFT code", "known_error": "In our tests on 61 crystals, our DFT code and VASP agreed within 0.05 eV on a centre and 1 point on a share nine times in ten, but another choice of orbitals often changes a share by 10 to 60% of itself, and typically moves a centre by 0.1 eV, or by 0.3 for an early metal's d and 0.7 for a metal's p."}, "notes": ["Our DFT code projects the states on free atoms' orbitals, made orthogonal by Löwdin's method, and our own script averages over energy, so counts and shares are approximate.", "A shell's centre is the mean energy of the middle 80% of its filled states, over all its element's atoms, and its marks are the means around their 10% and 90% points. Its count includes its share of the bonds, so a formally empty shell has one too.", "Energies are from the valence-band top, and states are counted down to −12 eV, or −17 for Rb 4p, Sc 3d, Te 5s and Te 5p. A shell may have gaps between its marks, so its centre is a mean and needn't be a level. Weight in a distant band can pull a mark far out, and the centre too.", "The shares of the highest filled and the lowest empty state are means over any states that are degenerate with them. Those within 0.3 eV can differ, since a flatter band nearby can outweigh that state.", "The rest of the states lies in shells that aren't named, such as most elements' outer s, or in no orbital, as between the atoms. Most metals' empty p shells aren't projected on, so their neighbours' counts and shares take in part of that weight.", "The d shell of Sc is wide enough to take in part of the neighbours' states, so its weight in the filled states can be too high.", "These states are calculated without spin–orbit coupling, which would split Rb 4p and Te 5p.", "The remaining notes are on the crystal's structure and ground state.", "r²SCAN+rVV10 puts Cu's and Ag's filled d levels too high, so such a compound's gap is typically 0.6 to 1.1 eV too narrow, and can close.", "With spin–orbit coupling a gap in r²SCAN+rVV10 is usually too narrow, so it needn't be nearer the real one than the gap without."], "values": {"filled_shells": {"Rb 4p": {"electrons_per_atom": 6.0, "centre_eV": -12.18, "lower_mark_eV": -12.3, "upper_mark_eV": -12.0}, "Ag 4d": {"electrons_per_atom": 9.9, "centre_eV": -4.62, "lower_mark_eV": -5.4, "upper_mark_eV": -2.9}, "Sc 3d": {"electrons_per_atom": 1.7, "centre_eV": -2.56, "lower_mark_eV": null, "upper_mark_eV": -1.3}, "Te 5s": {"electrons_per_atom": 1.8, "centre_eV": -11.13, "lower_mark_eV": -11.6, "upper_mark_eV": -9.4}, "Te 5p": {"electrons_per_atom": 4.7, "centre_eV": -2.6, "lower_mark_eV": -4.6, "upper_mark_eV": -1.1}}, "shares_within_0.3_eV_of_the_valence_band_top_percent": {"Te 5p": 88, "Sc 3d": 6, "Ag 4d": 4, "the rest": 2}, "shares_within_0.3_eV_of_the_conduction_band_bottom_percent": {"Sc 3d": 79, "Te 5p": 9, "Ag 4d": 1, "Te 5s": 1, "the rest": 10}, "shares_of_the_highest_filled_state_percent": {"Te 5p": 93, "Ag 4d": 4, "Sc 3d": 1, "the rest": 1}, "shares_of_the_lowest_empty_state_percent": {"Sc 3d": 77, "Te 5p": 7, "Ag 4d": 1, "Te 5s": 1, "the rest": 13}}, "structure": {"cell": {"a": 17.588, "b": 4.198, "c": 10.758, "beta": 111.56}, "sites": [["Rb", "2a", 0, 0, 0], ["Ag", "4i", 0.2873, 0, 0.0856], ["Sc", "2c", 0, 0, 0.5], ["Sc", "4i", 0.2862, 0, 0.3605], ["Te", "4i", 0.146, 0, 0.4417], ["Te", "4i", 0.3054, 0, 0.8374], ["Te", "4i", 0.4364, 0, 0.2981]], "relaxed_in": "r²SCAN+rVV10", "starting_structure": "a calculated one, made by putting other elements into a structure from the Materials Project or the Crystallography Open Database and relaxing it with the learned potential PET-OMat"}, "ground_state": {"method": "r²SCAN+rVV10", "program": "our DFT code", "energy_above_hull_meV_per_atom": 11, "magnetic_order": "none"}, "notes_on_the_results": {"notes": ["Part of Sc 3d lies far down, among the s bands, which pull its lower mark down to −7.2 eV, so that isn't given as a value.", "The highest energy at which Rb 4p holds most of the states is −12.06 eV, with no empty range between that and the next filled states."]}, "run_times": {"this_property": ["Our DFT code, r²SCAN+rVV10 single point with density of states (12 atoms, 147 k-points, 1,176-point k-mesh for the density of states): 2.8 min on 16 vCPUs (Intel Xeon)."]}}